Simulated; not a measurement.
{"formula": "La3Zn3Al", "space_group": "C2/m", "property": "orbital make-up of the electronic states", "method": {"name": "r²SCAN, with Löwdin's projections of the states", "program": "our DFT code", "known_error": "In our tests on 61 crystals, our DFT code and VASP agreed within 0.05 eV on a centre and 1 point on a share nine times in ten, but another choice of orbitals often changes a share by 10 to 60% of itself, and typically moves a centre by 0.1 eV, or by 0.3 for an early metal's d and 0.7 for a metal's p."}, "notes": ["Our DFT code projects the states on free atoms' orbitals, made orthogonal by Löwdin's method, and our own script averages over energy, so counts and shares are approximate.", "A shell's centre is the mean energy of the middle 80% of its filled states, over all its element's atoms, and its marks are the means around their 10% and 90% points. Its count includes its share of the bonds, so a formally empty shell has one too.", "In our tests against measurement (in arXiv:1505.05245 and arXiv:2007.11150), r²SCAN put the d states of Zn and Cd 1.6 to 3.2 eV too high.", "Energies are from the Fermi level, and states are counted down to −12 eV, or −17 for La 5d, Zn 3d and Al 3p. A shell may have gaps between its marks, so its centre is a mean and needn't be a level. Weight in a distant band can pull a mark far out, and the centre too.", "Densities of states are of both spins, and are converged to about 5%, except beside narrow peaks and in dips. Those at the Fermi level are averaged over about 0.1 eV, so beside a steep edge they take in its tail.", "The rest of the states lies in shells that aren't named, such as most elements' outer s, or in no orbital, as between the atoms. Most metals' empty p shells aren't projected on, so their neighbours' counts and shares take in part of that weight.", "The d shell of La is wide enough to take in part of the neighbours' states, so its weight in the filled states and at the Fermi level can be too high.", "The f shell of La is empty in the free atom, so its count is mixed in from other states, and its weight in the filled states and at the Fermi level depends much on the projection."], "structure": {"cell": {"a": 10.631, "b": 4.704, "c": 15.114, "beta": 109.62}, "sites": [["La", "4i", 0.0481, 0, 0.3867], ["La", "4i", 0.1077, 0, 0.9219], ["La", "4i", 0.2717, 0, 0.2313], ["Zn", "4i", 0.37, 0, 0.4634], ["Zn", "4i", 0.4026, 0, 0.9239], ["Zn", "4i", 0.4307, 0, 0.7663], ["Al", "4i", 0.2476, 0, 0.6028]], "relaxed_in": "r²SCAN", "starting_structure": "a calculated one from the Alexandria database"}, "values": {"filled_shells": {"La 5d": {"electrons_per_atom": 2.5, "centre_eV": -1.49, "lower_mark_eV": -4.9, "upper_mark_eV": -0.2}, "La 4f": {"electrons_per_atom": 0.1, "centre_eV": -1.03, "lower_mark_eV": -4.1, "upper_mark_eV": -0.1}, "Zn 3d": {"electrons_per_atom": 9.9, "centre_eV": -7.23, "lower_mark_eV": -7.5, "upper_mark_eV": -6.9}, "Al 3p": {"electrons_per_atom": 2.6, "centre_eV": -1.94, "lower_mark_eV": -5.3, "upper_mark_eV": -0.4}}, "states_at_the_fermi_level_per_eV_per_atom": 0.65, "mean_states_per_eV_per_atom_in_ranges_from_the_fermi_level": {"−1.5 to 0 eV": 0.79, "−0.3 to 0 eV": 0.71, "0 to 0.3 eV": 0.67, "0 to 1.5 eV": 0.89}, "shares_at_the_fermi_level_percent": {"La 5d": 62, "Al 3p": 7, "La 4f": 6, "Zn 3d": 1, "the rest": 24}, "states_at_the_fermi_level_per_eV_per_atom_of_its_element": {"La 5d": 0.95, "La 4f": 0.098, "Zn 3d": 0.011, "Al 3p": 0.33}}, "ground_state": {"method": "r²SCAN", "program": "our DFT code", "energy_above_hull_meV_per_atom": 31, "magnetic_order": "none"}, "notes_on_the_results": {"notes": ["Within 1.5 eV of the Fermi level the density of states, per eV and atom and averaged over about 0.1 eV, is highest (1.11) at the upper end of that range. Within 1.5 eV of the Fermi level it is lowest (0.59) at +0.10 eV."]}, "run_times": {"this_property": ["Our DFT code, r²SCAN single point with density of states (14 atoms, 9×9×9 k-mesh, 16×16×16 k-mesh for the density of states): 4.3 min on 16 vCPUs (AMD EPYC)."]}}